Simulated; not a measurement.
{"formula": "Cs(NO3)2", "space_group": "C2/c", "property": "magnetic ground state among collinear orders", "method": {"name": "r²SCAN", "program": "dft", "known_error": "On oxides and halides that come out as metals without a U in our tests, it told rightly whether a magnet has a net moment or is an antiferromagnet in 25 of 44, and gave moments to 32 of 38 that have no magnetic order. Its competing phases and elements may have used any of our builds. Put on one zero, their energies agreed within 0.13 meV per atom in nine of ten, but about one magnetic run in fifty ended in another state."}, "notes": ["The moments are spins alone, and a site's is that within a sphere whose radius is about 0.4 of its atom's shortest bond.", "A label such as O1 counts that element's sites, in the structure's order.", "r²SCAN can give a metal moments that are too large, or that the real one lacks, and can choose the wrong order."], "caution": "Some of these results are doubtful; see the notes after them.", "values": {"magnetic_order": "ferromagnetic", "kind_of_order_is_decided_in_this_method": false, "net_moment_μB_per_formula_unit": 1.0, "magnetisation_T": 0.076, "site_moments_μB": {"O1": 0.1, "O2": 0.09, "O3": 0.12}, "spin_polarisation_at_fermi_level_percent": -100, "whole_band_gap_of_the_insulating_spin_eV": 4.61, "list_of_orders": [{"order": "parallel spins", "energy_meV_per_magnetic_atom": 0}, {"order": "no moments", "energy_meV_per_magnetic_atom": 31}]}, "structure": {"cell": {"a": 13.287, "b": 9.554, "c": 6.201, "beta": 129.16}, "sites": [["Cs", "4e", 0, 0.2445, 0.25], ["N", "8f", 0.2772, 0.0935, 0.9343], ["O", "8f", 0.1731, 0.0284, 0.7936], ["O", "8f", 0.2098, 0.2993, 0.1592], ["O", "8f", 0.1306, 0.551, 0.3284]], "relaxed_in": "r²SCAN", "starting_structure": "a calculated one from the Alexandria database"}, "ground_state": {"method": "r²SCAN", "program": "dft", "energy_above_hull_meV_per_atom": 51}, "notes_on_the_results": {"notes": ["By their coarse meshes of k-points, the list's energies can be several meV off.", "The polarisation is averaged over about 0.1 eV, and is negative since it favours the minority spin.", "The crystal's relaxation moved far from the starting structure.", "The magnetic order is undecided, since a rougher run with opposed spins, which are slight within the atomic spheres, ended near or below parallel spins and wasn't followed up. The values are for the lowest of the other states.", "No state is clearly lower than this one, of those found from ten collinear starts. The list's distances and energies, per O, are from rougher runs with fewer k-points, on the structure relaxed from parallel spins. With the two compared states relaxed and with the full k-points, the best other state lies 31 meV per O higher. One rougher run, whose opposed spins are slight within the atomic spheres, ended 0.8 meV per O above parallel spins, and isn't counted among the other states. So parallel spins may lead by less or not at all.", "It is a half-metal, with its gap in the majority spin. The crystal's carriers and moments are those of holes in its anions' p bands. A functional without exact exchange spreads such holes too far, and so can a hybrid on the same symmetric structure. A real crystal would probably trap them, on single anions or in bonds between two, and not be a magnetic metal."]}}